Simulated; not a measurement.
{"material": "amorphous SiO₂/largely crystalline HfO₂ with an oxide layer of 75% Ca and 25% Na", "family": "dipole layers between amorphous silica and largely crystalline hafnia", "design": {"dopant": "Ca", "codopant": "Na", "share": 25}, "added_cations_1e14_per_cm2": {"Ca": 5.44, "Na": 1.81}, "method": "Learned potentials made this structure. NEP89 quenched the two films, and PET-MAD relaxed them, and then, with every mass set to 25 u, melted the middle of the stack at 5000 K, held it at 3200 K for 4.5 ps, cooled it to 1400 K in 9 ps and then to 100 K, and relaxed it. r²SCAN at 500 eV (PAW, Γ point, dipole correction) then relaxed it for up to 12 steps, towards 0.12 eV/Å. Atoms tagged 0 stayed where the potentials put them, and those tagged 2 moved as one body. The undoped stacks' and crystalline oxides' values were calculated beforehand in the DFT code, with the same PAW files. A threshold shift is the vacuum step of a blank, which is the same stack with a layer of HfO₂, less this stack's.", "check_against_measurements": "This method missed its check: for six elements, differences between mean shifts were 0.32 V off, where 0.25 was allowed and predicting no change gives 0.44. That supports a large change's direction, and not its size. The other quantities are unchecked. No measured shift was compared for Ca. No measured shift was compared for Na.", "limits": "There is no silicon channel, gate metal or fixed charge, and the layer was put at the interface by hand. The potentials have no explicit long-range electrostatics. PET-MAD's energies favour large dipoles more than r²SCAN's do, so it probably exaggerates differences between layers. The slab's free faces can set its gap. The melt's height is fixed by an assumed volume for each oxide, which the added thickness mostly repeats.", "note": "This is one small glass. Its step scatters from glass to glass by 0.6 to 1.2 V, depending on the layer, so only the mean of many is a prediction. A state's shares are as the DFT code divides it among the atoms, and another division would give other shares.", "zero_of_the_shifts": "The blank only adds HfO₂ to HfO₂, which should shift nothing, yet its vacuum step lies 0.26 ± 0.05 V from that of the stack with no layer, for an unknown cause. So the zero of these shifts is unsure by about that much, and those from the blank were mostly more negative than the measured ones.", "threshold_shift_of_all_cells_V": {"mean": -1.138, "standard_error": 0.086, "cells": 128, "mean_from_the_stack_with_no_layer": -0.874}, "r2SCAN": {"vacuum_step_hafnia_less_silica_eV": -0.435, "slab_gap_eV": 4.032, "highest_filled_state_shares": {"O": 0.91, "Si": 0.0, "Hf": 0.02, "Ca": 0.06, "Na": 0.0}, "lowest_empty_state_shares": {"O": 0.63, "Si": 0.22, "Hf": 0.03, "Ca": 0.06, "Na": 0.06}, "threshold_shift_V": -1.405, "largest_force_left_eV_per_angstrom": 0.099, "dopants": {"Ca": {"effective_coordination_number": 4.32, "oxygen_bond_angstrom": 2.301, "share_of_its_oxygens_on_Si": 0.55, "share_of_its_oxygens_on_Hf": 0.45}, "Na": {"effective_coordination_number": 3.32, "oxygen_bond_angstrom": 2.316, "share_of_its_oxygens_on_Si": 0.71, "share_of_its_oxygens_on_Hf": 0.29}}, "Si_O_Si_bridges": 44, "oxygens_on_one_Si": 8, "O_O_bonds": 0}, "structure_from_the_learned_potentials": {"cell_angstrom": [10.5, 10.5, 29.0], "elements": "O Si O Si O O Si Si O Si O Si O O O O Si O O O O Si Si O O O Si O O O O O Si O O O O Si O O O O Si O O Si Si Si O O O Si O O Si O O O O O O Si Si O O O O O Si Si Si Si O Hf O O Hf O O O Hf Hf O O O Hf O Hf O Hf O O Hf O O O O Hf O O O O O Hf Hf O O Hf Hf O O Hf Hf O Hf O O Hf O O O O O O O O Hf O Hf O Hf O O O O O O Hf O O O Hf Hf Hf Ca O Na Ca O Ca Ca O O Na Ca Ca O O O", "tags": "001110000111110001010111100110010101011101101011111100110110000000000011112222222112121111212222121111112121222222222121111222211122121211112111111111111111111", "positions_angstrom": [[10.264, 2.8, 5.711], [2.263, 7.018, 7.255], [5.788, 4.572, 13.622], [6.769, 0.296, 12.734], [4.101, 7.529, 10.808], [3.798, 2.827, 8.5], [10.419, 5.594, 7.751], [8.931, 3.667, 6.219], [3.517, 6.931, 6.252], [3.365, 8.903, 11.352], [6.383, 10.357, 11.222], [4.522, 3.295, 9.939], [7.974, 4.234, 11.831], [5.538, 1.976, 9.955], [2.628, 7.058, 8.836], [5.298, 7.05, 8.076], [6.586, 6.3, 8.668], [8.36, 10.451, 12.824], [7.691, 7.498, 8.733], [8.959, 6.524, 10.828], [1.378, 5.684, 7.072], [9.862, 0.608, 12.751], [5.847, 8.774, 15.144], [9.293, 2.619, 10.294], [0.186, 0.364, 11.329], [4.754, 1.205, 6.559], [3.985, 2.627, 6.896], [3.939, 10.209, 10.475], [0.201, 0.21, 14.042], [5.816, 10.239, 8.529], [1.142, 0.468, 6.341], [3.362, 9.078, 12.909], [9.658, 3.0, 8.781], [4.228, 2.576, 14.307], [2.437, 2.69, 6.347], [7.899, 5.766, 14.95], [10.167, 6.987, 8.527], [7.621, 5.746, 11.389], [4.297, 4.916, 9.67], [6.346, 1.882, 12.989], [7.506, 3.908, 5.433], [1.693, 8.737, 10.967], [5.39, 0.328, 10.023], [3.308, 9.922, 7.651], [0.014, 4.39, 12.231], [5.055, 7.336, 6.489], [0.561, 9.679, 10.267], [9.068, 7.537, 9.54], [6.606, 5.683, 10.153], [9.474, 2.204, 12.859], [9.628, 8.889, 10.179], [6.588, 5.971, 14.055], [1.452, 8.335, 6.747], [1.031, 9.946, 8.747], [3.344, 6.248, 10.099], [4.356, 3.286, 11.648], [5.306, 8.948, 6.265], [2.272, 5.631, 11.078], [7.062, 6.6, 12.603], [5.923, 6.235, 5.623], [10.247, 4.506, 8.933], [1.723, 9.815, 7.326], [6.281, 4.722, 6.194], [6.855, 5.044, 7.684], [4.933, 3.802, 6.266], [8.547, 2.899, 7.602], [9.44, 5.187, 6.529], [0.447, 2.175, 8.196], [0.943, 2.064, 6.626], [4.836, 10.209, 7.223], [5.18, 3.102, 13.138], [9.368, 3.388, 11.75], [7.186, 8.902, 16.092], [0.588, 9.182, 18.138], [0.608, 6.339, 23.503], [0.603, 8.781, 23.565], [9.357, 2.393, 23.142], [2.354, 6.388, 21.545], [4.103, 6.338, 23.502], [2.355, 1.141, 21.561], [2.354, 7.634, 23.134], [4.087, 3.976, 18.343], [7.531, 2.489, 19.379], [9.354, 9.113, 21.752], [4.495, 9.292, 15.913], [5.857, 2.393, 23.142], [4.122, 10.479, 19.807], [5.821, 1.394, 19.409], [0.668, 2.497, 19.556], [2.166, 6.468, 19.44], [5.851, 6.392, 21.544], [5.508, 2.655, 17.694], [0.607, 4.976, 22.026], [2.355, 3.859, 21.745], [7.606, 8.781, 23.567], [0.605, 3.538, 23.561], [7.578, 10.474, 19.887], [9.354, 7.637, 23.135], [2.356, 5.198, 17.898], [0.504, 7.668, 19.532], [9.183, 7.937, 17.816], [9.322, 5.132, 17.74], [5.929, 0.112, 17.831], [9.306, 6.484, 19.324], [4.105, 10.227, 22.043], [0.609, 0.001, 19.89], [9.358, 6.389, 21.548], [0.624, 3.851, 17.939], [7.606, 10.229, 22.045], [5.856, 3.863, 21.748], [7.606, 1.096, 23.52], [2.355, 2.391, 23.143], [0.605, 10.228, 22.043], [9.359, 3.859, 21.743], [7.608, 4.975, 22.024], [0.608, 1.094, 23.519], [4.103, 8.779, 23.563], [9.372, 1.335, 19.433], [4.106, 1.093, 23.518], [5.899, 5.11, 17.908], [4.102, 2.614, 19.828], [7.657, 5.187, 19.884], [9.447, 2.615, 17.87], [5.856, 9.117, 21.755], [7.608, 3.538, 23.557], [5.856, 1.145, 21.561], [5.854, 7.635, 23.134], [4.11, 5.482, 19.858], [7.521, 9.145, 18.24], [5.574, 8.072, 18.386], [4.105, 4.975, 22.026], [2.354, 9.114, 21.752], [2.719, 8.053, 18.384], [9.356, 1.14, 21.562], [7.64, 7.701, 19.698], [7.603, 6.34, 23.498], [7.644, 2.698, 16.026], [2.349, 1.368, 19.407], [0.543, 5.173, 19.824], [0.645, 8.874, 16.256], [4.104, 3.536, 23.559], [7.613, 3.719, 17.712], [4.097, 9.42, 17.931], [6.043, 6.415, 19.447], [0.556, 6.618, 11.913], [0.516, 3.413, 15.946], [2.135, 3.693, 12.066], [9.966, 4.855, 14.566], [9.329, 10.48, 17.893], [1.706, 8.828, 14.367], [9.232, 7.785, 15.543], [0.263, 6.943, 14.053], [5.68, 7.226, 14.633], [2.425, 2.3, 15.562], [9.61, 1.524, 15.908], [5.798, 1.474, 15.767], [2.305, 0.057, 17.832], [6.098, 9.954, 13.97], [2.534, 2.72, 17.798]]}, "structure_after_r2SCAN": {"cell_angstrom": [10.5, 10.5, 29.0], "elements": "O Si O Si O O Si Si O Si O Si O O O O Si O O O O Si Si O O O Si O O O O O Si O O O O Si O O O O Si O O Si Si Si O O O Si O O Si O O O O O O Si Si O O O O O Si Si Si Si O Hf O O Hf O O O Hf Hf O O O Hf O Hf O Hf O O Hf O O O O Hf O O O O O Hf Hf O O Hf Hf O O Hf Hf O Hf O O Hf O O O O O O O O Hf O Hf O Hf O O O O O O Hf O O O Hf Hf Hf Ca O Na Ca O Ca Ca O O Na Ca Ca O O O", "tags": "001110000111110001010111100110010101011101101011111100110110000000000011112222222112121111212222121111112121222222222121111222211122121211112111111111111111111", "positions_angstrom": [[10.264, 2.8, 5.711], [2.263, 7.018, 7.255], [5.686, 4.519, 13.493], [6.79, 0.277, 12.642], [4.177, 7.593, 10.709], [3.798, 2.827, 8.5], [10.419, 5.594, 7.751], [8.931, 3.667, 6.219], [3.517, 6.931, 6.252], [3.429, 8.936, 11.31], [6.522, 10.386, 11.099], [4.527, 3.319, 9.903], [8.02, 4.242, 11.873], [5.587, 2.024, 9.899], [2.628, 7.058, 8.836], [5.298, 7.05, 8.076], [6.586, 6.3, 8.668], [8.38, 10.443, 12.87], [7.691, 7.498, 8.733], [8.945, 6.498, 10.803], [1.378, 5.684, 7.072], [9.888, 0.608, 12.69], [5.655, 8.691, 14.883], [9.248, 2.612, 10.272], [0.15, 0.391, 11.246], [4.754, 1.205, 6.559], [3.985, 2.627, 6.896], [4.001, 10.283, 10.498], [0.299, 0.215, 13.924], [5.816, 10.239, 8.529], [1.142, 0.468, 6.341], [3.452, 9.04, 12.866], [9.658, 3.0, 8.781], [4.081, 2.516, 14.132], [2.437, 2.69, 6.347], [7.743, 5.746, 14.852], [10.167, 6.987, 8.527], [7.618, 5.717, 11.37], [4.316, 4.943, 9.613], [6.294, 1.839, 12.905], [7.506, 3.908, 5.433], [1.748, 8.783, 10.957], [5.441, 0.385, 9.996], [3.308, 9.922, 7.651], [0.082, 4.333, 12.151], [5.055, 7.336, 6.489], [0.582, 9.675, 10.26], [9.065, 7.529, 9.54], [6.626, 5.619, 10.121], [9.441, 2.182, 12.827], [9.67, 8.846, 10.203], [6.449, 5.923, 13.944], [1.452, 8.335, 6.747], [1.031, 9.946, 8.747], [3.401, 6.274, 10.093], [4.308, 3.266, 11.565], [5.306, 8.948, 6.265], [2.398, 5.681, 11.15], [6.98, 6.589, 12.524], [5.923, 6.235, 5.623], [10.247, 4.506, 8.933], [1.723, 9.815, 7.326], [6.281, 4.722, 6.194], [6.855, 5.044, 7.684], [4.933, 3.802, 6.266], [8.547, 2.899, 7.602], [9.44, 5.187, 6.529], [0.447, 2.175, 8.196], [0.943, 2.064, 6.626], [4.836, 10.209, 7.223], [5.112, 3.04, 13.036], [9.397, 3.371, 11.725], [6.996, 8.78, 15.818], [0.413, 9.032, 17.843], [0.437, 6.174, 23.144], [0.431, 8.616, 23.206], [9.186, 2.228, 22.783], [2.182, 6.223, 21.185], [3.932, 6.173, 23.142], [2.183, 0.976, 21.201], [2.182, 7.469, 22.774], [3.916, 3.834, 17.98], [7.367, 2.338, 19.065], [9.183, 8.948, 21.392], [4.296, 9.222, 15.615], [5.685, 2.228, 22.783], [3.948, 10.333, 19.475], [5.657, 1.27, 19.086], [0.514, 2.338, 19.223], [2.002, 6.312, 19.088], [5.68, 6.227, 21.185], [5.374, 2.538, 17.394], [0.436, 4.811, 21.667], [2.183, 3.694, 21.386], [7.434, 8.616, 23.208], [0.434, 3.373, 23.202], [7.412, 10.325, 19.546], [9.183, 7.472, 22.776], [2.186, 5.069, 17.533], [0.337, 7.5, 19.202], [9.028, 7.824, 17.494], [9.199, 5.014, 17.353], [5.752, -0.017, 17.518], [9.144, 6.33, 18.958], [3.933, 10.062, 21.684], [0.44, -0.154, 19.539], [9.186, 6.224, 21.189], [0.488, 3.695, 17.623], [7.435, 10.064, 21.686], [5.685, 3.698, 21.388], [7.435, 0.931, 23.16], [2.184, 2.226, 22.784], [0.433, 10.063, 21.684], [9.187, 3.694, 21.384], [7.437, 4.81, 21.665], [0.437, 0.929, 23.16], [3.932, 8.614, 23.204], [9.197, 1.195, 19.09], [3.935, 0.928, 23.159], [5.722, 4.997, 17.535], [3.93, 2.483, 19.484], [7.492, 5.018, 19.489], [9.274, 2.514, 17.572], [5.685, 8.952, 21.396], [7.437, 3.373, 23.198], [5.684, 0.98, 21.201], [5.683, 7.47, 22.774], [3.937, 5.324, 19.495], [7.345, 9.0, 17.933], [5.386, 7.941, 18.084], [3.933, 4.81, 21.667], [2.182, 8.949, 21.393], [2.538, 7.914, 18.056], [9.184, 0.975, 21.203], [7.471, 7.532, 19.349], [7.432, 6.176, 23.138], [7.479, 2.612, 15.731], [2.191, 1.231, 19.068], [0.381, 5.011, 19.466], [0.486, 8.771, 15.964], [3.933, 3.371, 23.2], [7.451, 3.62, 17.425], [3.917, 9.286, 17.642], [5.865, 6.264, 19.09], [0.557, 6.553, 11.792], [0.389, 3.253, 15.646], [2.292, 3.896, 12.485], [9.811, 4.824, 14.503], [9.145, 10.362, 17.542], [1.739, 8.695, 14.246], [9.092, 7.809, 15.216], [0.182, 6.864, 13.875], [5.446, 7.13, 14.434], [2.17, 1.837, 15.263], [9.422, 1.443, 15.623], [5.645, 1.344, 15.53], [2.149, -0.068, 17.486], [6.014, 9.878, 13.748], [2.38, 2.572, 17.455]]}, "run_times": ["melt and quench of 2 cells with the learned potential PET-MAD, 64 runs (159 atoms): 2,047 to 5,089 s each on 4 vCPUs (AMD EPYC, Intel Xeon).", "r²SCAN relaxation, 128 runs (159 atoms): 94 to 1,174 s each on 16 vCPUs (AMD EPYC, Intel Xeon).", "HSE06 single point, 4 runs (159 atoms): 416 to 817 s each on 16 vCPUs (AMD EPYC, Intel Xeon)."]}